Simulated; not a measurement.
{"formula": "Ba2MnScO6", "space_group": "Fm-3m", "property": "magnetocrystalline anisotropy and orbital moments", "method": {"name": "r²SCAN with spin–orbit coupling, by second variation with a local stand-in for r²SCAN's exchange–correlation kernel in the spins' response", "program": "dft", "known_error": "On 20 ferromagnetic metals in our tests, given their measured structures and orders, it had the measured easy direction for 15 and the anisotropy constant within a factor of two for 10, but another order can reverse its sign."}, "notes": ["The finest k-mesh has 343 points, with 82 empty bands and a smearing of 0.1 eV.", "By its cubic symmetry the crystal has no anisotropy of second order.", "The remaining notes are on the crystal's structure and ground state.", "r²SCAN+U can choose the wrong magnetic order, or give one to a crystal that really has none."], "caution": "The crystal's structure or ground state is in some doubt; see the notes after the results.", "values": {"anisotropy_constant_MJ_per_m3": null}, "structure": {"cell": {"a": 8.063}, "sites": [["Ba", "8c", 0.25, 0.25, 0.25], ["Mn", "4a", 0, 0, 0], ["Sc", "4b", 0.5, 0.5, 0.5], ["O", "24e", 0.2381, 0, 0]], "relaxed_in": "r²SCAN+U (U = 1.7 eV on Mn)", "starting_structure": "a calculated one from the Alexandria database"}, "ground_state": {"method": "r²SCAN+U", "program": "dft", "energy_above_hull_meV_per_atom": 37, "magnetic_order": "ferromagnetic"}, "notes_on_the_results": {"notes": ["None of the figures below is given as a value, since it is an oxide or a halide that comes out as a metal, which is often false and then spoils the anisotropy.", "Spin–orbit coupling is added to the collinear state by second variation. In r²SCAN the spin moments within atomic spheres are Mn 2.43, O 0.18 μB. This calculation leaves out the U, so its moments and gap differ from the ground state's. The net spin moment gives μ₀M = 0.35 T.", "Orbital moments within atomic spheres, in second variation, with the spins along a, and positive where parallel to the atom's spin: Mn −0.017; O 0.003 μB.", "The remaining notes are on the crystal's structure and ground state.", "The Mn ions lie on a symmetry axis and, by a rough count from the net moment, may have their d level partly filled. Uniform strains that split it led to no clearly lower state, but no run started from a Jahn–Teller distortion that alternates from ion to ion. So r²SCAN+U could have missed a gap that needs such a distortion, or an order of the orbitals or charges.", "The crystal comes out as a metal with its U, which suits insulators: a U favours moments, and an order of charges or orbitals that would open a gap can be missed."]}, "run_times": {"this_property": ["r²SCAN single point with force-theorem magnetic anisotropy (10 atoms, 7×7×7 k-mesh, spin-polarised): 41 s on 4 vCPUs (Intel Xeon)."]}}